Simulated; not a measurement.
{"formula": "Ca3Mg2In9", "space_group": "Immm", "property": "optical response and colour of a metal", "method": {"name": "r²SCAN", "program": "dft", "known_error": "In our tests on 21 metals, its reflectance near 633 nm missed the measured one by 4 percentage points in the median, but by 19 to 28 in copper, TiN and AuAl₂, and in an earlier test by 38 in VN."}, "notes": ["The spectrum is that of independent particles, without local fields or spin–orbit coupling. The free electrons' damping isn't calculated, but taken as 0.1 eV. The transitions between bands are smeared by 0.1 eV, and their lifetimes, which would smooth peaks and dips, are left out.", "A reflectance is a flat surface's at normal incidence, and the colour is that of its mirror reflection in daylight. They and ε are means over polarisations. The film is free-standing and has that mean ε, and the sunlight is AM1.5G. The sphere is far smaller than the wavelength, and a value for a range is a mean over photon energy.", "The lowest plasmon is taken as the first energy at which ε₁ rises through zero with an ε₂ under 2, or under 5 if that zero is sharp. The strongest peak of energy loss can lie far higher. Over 8 eV ε₁ often grazes zero, so the plasmon can be many eV wide, and another zero could have counted. Its energy hasn't been tested against measurement."], "values": {"unscreened_plasma_energy_of_free_electrons_eV": 4.4, "least_unscreened_plasma_energy_over_polarisations_eV": 4.13, "polarisation_of_plasmon_and_onset": "along c", "lowest_plasmon_eV": 11.42, "interband_onset_eV": null, "reflectance_percent": {"450 nm": 70, "550 nm": 67, "633 nm": 64, "650 nm": 63}, "permittivity_at_633_nm": {"ε1": -3.2, "ε2": 33}, "interband_ε2": {"0.5 eV": 70, "0.75 eV": 36, "1 eV": 33, "1.25 eV": 30, "1.5 eV": 33, "2 eV": 33, "3 eV": 13, "5 eV": 3.6}, "plasmonic_quality_−ε1/ε2_at_633_nm": 0.1, "colour_CIELAB": {"L*": 86, "a*": -1, "b*": -2, "C*": 2}, "sunlight_absorbed_by_an_opaque_piece_percent": 34, "daylight_through_a_10_nm_film_percent": 14, "width_of_hyperbolic_range_eV": 0.0, "absorption_of_a_small_sphere_in_water_um2_per_um3": {"400 to 700 nm": 10, "700 to 1350 nm": 4.4}, "mean_interband_ε2_from_800_to_2500_nm": 37}, "structure": {"cell": {"a": 4.702, "b": 10.96, "c": 14.155}, "sites": [["Ca", "2a", 0, 0, 0], ["Ca", "4i", 0, 0, 0.2953], ["Mg", "4h", 0, 0.1798, 0.5], ["In", "2d", 0.5, 0, 0.5], ["In", "8l", 0, 0.2897, 0.1478], ["In", "8l", 0, 0.3693, 0.3516]], "relaxed_in": "r²SCAN", "starting_structure": "a calculated one from the Alexandria database"}, "ground_state": {"method": "r²SCAN", "program": "dft", "energy_above_hull_meV_per_atom": 36, "magnetic_order": "none"}, "notes_on_the_results": {"notes": ["The free electrons' plasma energy is 4.40 eV (4.3 along a, 4.1 along b and 4.7 along c). The plasmon is given for light polarised along c, where the crystal conducts best. That polarisation's ε₁ first rises through zero at 1.24 eV, but with an ε₂ of 34 that is too damped to count as a plasmon. The lowest zero that is sharp, or has little loss, is the plasmon at 11.42 eV.", "For light polarised along c, the ε₂ of the transitions between bands is already over 1 at 0.3 eV, the lowest energy that is looked at, so no onset is given. A clear window, in which it stays under 1 just above the plasmon, is looked for only where the plasmon lies under 5 eV.", "At 633 nm, by axis, ε is 6.2 + 36i along a, −1.9 + 36i along b and −14 + 26i along c. Depending on the polarisation, it reflects 60% along a, 63% along b and 69% along c, a contrast of 9 points.", "The absorption of a small sphere of it in water has no strong, clear peak between 0.5 and 5 eV, but rises to 118 μm² per μm³ by 5 eV. The sphere's plasmon needs ε₁ near −3.5 and a small ε₂.", "From 1.13 eV to 2.08 eV, ε₁ is negative for one polarisation and positive for another. But to count as hyperbolic it has to be larger in size than ε₂ in both, and no such range is 0.05 eV wide. Within that stretch it comes nearest at 1.72 eV, where ε is 14 + 29i along a, −4.0 + 31i along b and −15 + 32i along c."]}, "run_times": {"this_property": ["r²SCAN single point with independent-particle optics (14 atoms, 160 k-points, 80-point k-mesh for the optics, 202 bands, k·p interpolation between the k-points): 4.2 min on 4 vCPUs (Intel Xeon)."]}}